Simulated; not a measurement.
{"step": "AlH2Cl* → AlHCl* + H*", "face": "γ-TiAl(110)", "about": "Part of a network of reactions for the thermal atomic layer deposition of TiAl on itself. The slab was cut from the crystal at rev-vdW-DF2's lattice (a = 2.808, c = 4.064 Å), and is 8.4 Å thick, with its lowest 57% of atoms held and Al outermost. Its indices are those of the usual four-atom cell, whose a is √2 times that one. In rev-vdW-DF2 it had the lowest surface energy, by only 1 to 3%, of 8 endings of 5 low-index faces that aren't polar, each in its smallest cell, at chemical potentials midway between those of the film's equilibria with its two neighbouring solids. In rev-vdW-DF2's tests of this slab with Cl, CO and an adatom, a finer k-mesh than the energies' moved an energy of adsorption by up to 0.02 eV (1.3%), a wider cell (where the site was the same) by 0.02 eV (1.4%), and more held layers by 0.09 eV (6.0%), where the percentages are of those energies' mean size. The film is taken to be this form of the crystal, though it may grow in another, or be amorphous. The clean slab has no moment in rev-vdW-DF2, but r²SCAN+rVV10 has a magnetic state that is 5 meV an atom lower, which isn't used.", "method": "Plane-wave PAW DFT in our DFT code. rev-vdW-DF2 made the structures and vibrations, from starts that learned potentials proposed, and r²SCAN+rVV10, optB88-vdW and RPBE are single points on those structures. optB88-vdW is close kin to rev-vdW-DF2, so their agreement shows little, and RPBE has no dispersion, so it binds large fragments too weakly. A star marks what is adsorbed. Each fragment is alone in its cell on a clean face, where a film that grows is crowded and rough. Energies are electronic, with no zero-point energy unless they say so. The slab is Al48Ti36, with its lowest 48 atoms held, in a cell of 1.37 nm² by 25 Å, with a dipole correction. Its k-mesh is 2×2 shifted for structures and 3×3 for energies, which are extrapolated from a Gaussian smearing of 0.2 eV. Each energy had a search for lower electronic states. rev-vdW-DF2's also tested for a magnet, and the other methods have spin only where it found one. Wavenumbers are with the slab held still, so by the reduced mass the stretch of a bond to one of its atoms is too low, by up to about half where that atom is much the lighter. Reactants and products are each at their lowest found, and apart, from runs that aren't among those timed here. Free molecules and solids were relaxed in rev-vdW-DF2 too, in cells and meshes of their own, and each method has one cutoff for them and the slab. Atoms count as bonded within 1.22 times the sum of their covalent radii plus 0.1 Å, and hollows of different stacking aren't told apart.", "search": "The learned potential PET-MAD began 18 scans and 40 guesses with the bonds half made, and refined the lowest, which it also tried at 24 other places. Another learned potential climbed from 32 copies of the lowest tops. DFT tried 4 of the lowest paths, and a lower one may exist. Moves between sites and conformers are taken to be faster than the step. One calculator jumped between all these structures, which is the likely cause of any warning on its trajectory's energy.", "known_errors": ["Against 15 barriers of small molecules on Ru, Rh, Ir and NiAl, derived from measurements (three are those of functionals that match molecular beams, one of them RPBE), the mean absolute error was 0.41 eV (46% of the mean size) in rev-vdW-DF2, 0.50 (55%) in r²SCAN+rVV10, 0.35 (39%) in optB88-vdW and 0.16 (18%) in RPBE. On average rev-vdW-DF2 put the 7 from the gas 0.56 eV (77%) too low, the 5 splittings on the surface 0.29 eV (31%) too low and the 3 recombinations 0.28 eV (22%) too high. In rev-vdW-DF2, 29 differences between them of over 0.2 eV (0.87 on average) were 58% off, and 86% had the right sign. So rev-vdW-DF2 missed our pass mark (0.2 eV and 25%, with differences under 50% off and 85% right in sign). RPBE met it. Trends between faces are barely tested. No measured case had a halogen, a precursor or a large ligand, or was on Mo or a silicide.", "In all 26 whole reactions that were checked against tabulated enthalpies (of metal halides, carbonyls and RuO₄), all four methods put the way from the gaseous precursor to the film too far uphill, by a mean 1.6 to 1.9 eV a molecule (47% to 57% of the mean size). Their spread doesn't show this error, and how it's shared among the steps is unknown.", "A random 162 steps were searched again on PET-MAD alone, about three times as hard and from another seed. In rev-vdW-DF2 its top was over 0.1 eV lower (about 14% of a typical barrier) in 24, and that much higher in 11. Only 10 of the lower ones were converged saddles that lead to the products, and those were at most 0.5 eV lower.", "As a test of the program alone, VASP made r²SCAN+rVV10 single points on the same structures for 1099 steps of smaller fragments without spin. Its barriers differed from our DFT code's by a mean 0.004 eV (0.6% of their mean size), and by at most 0.03."], "outcome": "The top is a saddle that was converged on DFT's forces, with a negative curvature along its mode. DFT relaxations from its two sides gave the structures before and after it. Those could stop at 0.05 eV/Å, so either may be a shelf and no true minimum.", "top_above_the_reactants_eV": {"rev-vdW-DF2": 0.15, "r²SCAN+rVV10": 0.14, "optB88-vdW": 0.16, "RPBE": 0.14, "range": "0.02 eV, 14% of their mean size (0.02 eV without RPBE)"}, "top_above_the_free_molecule_eV": {"rev-vdW-DF2": -1.96, "r²SCAN+rVV10": -2.22, "optB88-vdW": -1.87, "RPBE": -1.44, "range": "0.78 eV, 42% of their mean size (0.35 eV without RPBE)", "signs": "agree"}, "reaction_energy_eV": {"rev-vdW-DF2": -0.27, "r²SCAN+rVV10": -0.32, "optB88-vdW": -0.25, "RPBE": -0.29, "range": "0.07 eV, 25% of their mean size (0.07 eV without RPBE)", "signs": "agree"}, "rates": {"about": "By transition-state theory, at kT/h over the highest in free energy of the top and the two sides, with no tunnelling, diffusion or count of equivalent paths. Where two fragments meet, a constant is per site, and is to be multiplied by both coverages. The adsorbate's atoms vibrate harmonically on a rigid slab, with imaginary modes and those under 50 cm⁻¹ raised to that, which understates the entropy of what is loosely bound.", "°C": [200, 300, 400], "forward": {"rev-vdW-DF2_zero_point_change_to_the_top_eV": -0.05, "rev-vdW-DF2_prefactor_over_the_top_at_300_°C_per_s": "3.3e+12", "log10_rate_constant_per_s": {"rev-vdW-DF2": [11.4, 11.7, 11.8], "r²SCAN+rVV10": [11.5, 11.7, 11.9], "optB88-vdW": [11.3, 11.5, 11.7], "RPBE": [11.6, 11.8, 11.9], "range": [0.3, 0.3, 0.2], "range_without_RPBE": [0.2, 0.2, 0.2]}}, "backward": {"rev-vdW-DF2_zero_point_change_to_the_top_eV": -0.03, "rev-vdW-DF2_prefactor_over_the_top_at_300_°C_per_s": "3.6e+12", "log10_rate_constant_per_s": {"rev-vdW-DF2": [8.4, 9.1, 9.7], "r²SCAN+rVV10": [7.9, 8.7, 9.3], "optB88-vdW": [8.4, 9.1, 9.6], "RPBE": [8.2, 9.0, 9.6], "range": [0.5, 0.4, 0.4], "range_without_RPBE": [0.5, 0.4, 0.4]}}, "from_the_gas": {"about": "Of an ideal gas that is trapped at every collision, and then either leaves or takes this step, on 15 sites a nm².", "collisions_per_site_and_s_at_10_Pa": [10000.0, 9100.0, 8400.0], "log10_chance_per_collision": {"rev-vdW-DF2": [0.0, 0.0, 0.0], "r²SCAN+rVV10": [0.0, 0.0, 0.0], "optB88-vdW": [0.0, 0.0, 0.0], "RPBE": [0.0, 0.0, 0.0], "range": [0.0, 0.0, 0.0], "range_without_RPBE": [0.0, 0.0, 0.0]}}}, "in_rev-vdW-DF2": {"apart": {"AlH2Cl*": "Al to 4 Al and 1 Ti; H to 1 Al and 2 Ti; H to 1 Al", "AlHCl*": "Al to 4 Al and 1 Ti; H to 1 Al", "H*": "H to 1 Al and 2 Ti"}, "along_the_path": {"before": {"eV_against_the_top_on_the_structures_mesh": -0.02, "parting_Al1–H4_Å": 1.92, "bonded": "Al to 2 Al and 2 Ti; H to 1 Al; H to 1 Al and 1 Ti"}, "top": {"eV_against_the_top_on_the_structures_mesh": 0.0, "parting_Al1–H4_Å": 2.26, "bonded": "Al to 2 Al and 2 Ti; H to 1 Al; H to 1 Al and 1 Ti"}, "after": {"eV_against_the_top_on_the_structures_mesh": -0.43, "parting_Al1–H4_Å": 3.98, "bonded": "Al to 4 Al and 1 Ti; H to 1 Al; H to 1 Al and 2 Ti"}}, "at_the_top": {"bonds_to_the_slab_Å": {"Al1–Al(s)": [2.53, 2.7], "Al1–Ti(s)": [2.71, 2.88], "H3–Al(s)": [1.72], "H4–Al(s)": [1.84], "H4–Ti(s)": [1.87]}, "own_bonds_Å": {"Al1–Cl2": 2.14, "Al1–H3": 1.8}, "bader_charge_e": -1.52, "bader_charges_e": {"Al1": 0.92, "Cl2": -0.82, "H3": -0.88, "H4": -0.74}, "work_function_eV": {"clean": 4.29, "with_it": 4.66}, "d_band_centre_of_the_bonded_atoms_when_clean_eV": 1.13, "largest_move_of_a_slab_atom_Å": 0.44, "wavenumbers_cm-1": "51i 56 63 165 264 346 498 611 797 1060 1228 1396", "structure_Å": "Al1 0.00 0.00 1.22; Cl2 0.90 0.06 3.16; H3 -1.69 -0.32 1.76; H4 -0.52 -2.10 0.56; Ti(s) 0.15 1.08 -1.26; Ti(s) 0.12 -1.66 -1.14; Al(s) 2.38 -0.30 -0.02; Al(s) -2.28 -0.23 0.15; Al(s) -1.96 -3.09 -0.02"}}, "notes": ["No barrier was sought between the gas and its adsorbed state."], "doubts": ["Some of these results are doubtful; see the notes after them."], "notes_on_the_results": {"doubts": ["AlH2Cl* is 0.14 eV higher in rev-vdW-DF2 in the lowest pose found with no bond past the usual limit."]}, "run_times": ["a search for a fragment's poses with the learned potential PET-MAD (88 atoms): 189 s on 16 vCPUs (AMD EPYC).", "a search for a step's saddles with the learned potential PET-MAD (88 atoms): 760 s on 16 vCPUs (AMD EPYC).", "rev-vdW-DF2 search for a saddle and its ends in our DFT code, with the learned potential PET-MAD choosing the steps, 2 runs (88 atoms): 794 to 1,338 s each on 16 vCPUs (AMD EPYC, Intel Xeon).", "rev-vdW-DF2 relaxation of a slab in our DFT code (84 atoms): 24 s on 16 vCPUs (AMD EPYC).", "rev-vdW-DF2 single point on a slab in our DFT code, with a search for lower electronic states, 3 runs (84 to 88 atoms): 22 to 260 s each on 16 vCPUs (AMD EPYC).", "r²SCAN+rVV10 single point on a slab in our DFT code, with a search for lower electronic states, 2 runs (84 to 88 atoms): 85 to 125 s each on 16 vCPUs (AMD EPYC).", "optB88-vdW single point on a slab in our DFT code, with a search for lower electronic states, 2 runs (84 to 88 atoms): 35 to 44 s each on 16 vCPUs (AMD EPYC).", "RPBE single point on a slab in our DFT code, with a search for lower electronic states, 2 runs (84 to 88 atoms): 26 to 33 s each on 16 vCPUs (AMD EPYC).", "searches for saddles and their ends with a learned potential, and not DFT (88 atoms): 19 s on one shared H100.", "rev-vdW-DF2 force constants of an adsorbate by finite differences in our DFT code (88 atoms): 281 s on 16 vCPUs (AMD EPYC)."]}